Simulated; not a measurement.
{"formula": "C2H5KN3O4PS", "space_group": "P-1", "property": "Seebeck coefficient against doping and temperature", "of": {"carriers": "electrons"}, "method": {"name": "Boltzmann equation at a constant relaxation time, on HSE06's bands with spin–orbit coupling, as our own script fitted them to its levels and r²SCAN's", "program": "The DFT code and BoltzTraP2 26.3.1", "known_error": "In our only tests with gaps over 1 eV in r²SCAN, on three oxides and TiCoSb, whose gaps reach 2.2 eV, it fell short of all 14 measured coefficients, typically by a third. Our checks add no k-points between the lines that a note describes, so a value can occasionally be off by several times what they show, above all where many bands cross near an edge, as in a supercell."}, "notes": ["Each mass is that of one parabolic band with as many electrons and the same conductivity or Seebeck coefficient.", "While one sign of carrier conducts, the coefficient depends on how the relaxation time changes with energy, and not on its length. The second set of values has scattering in proportion to the density of states, which in doped crystals missed measurements by more, nearly always falling short, and sometimes had the wrong sign.", "The highest power factor is sought among the dopings of 10¹⁷ to 10²¹ per cm³ that give the coefficient the carriers' own sign, and leave the Fermi level within 0.5 eV of the gap.", "Doping only moves the Fermi level in the static crystal's bands, which is crude at 10²¹ per cm³. Phonon drag and polarons are left out, and whether the crystal can be so doped or so heated isn't calculated.", "The remaining notes are on the crystal's structure and ground state.", "The gap in r²SCAN+rVV10 is typically 20 to 30% too narrow, by our tests."], "caution": "Some of these results are doubtful; see the notes after them.", "structure": {"cell": {"a": 5.978, "b": 6.793, "c": 10.458, "alpha": 87.25, "beta": 78, "gamma": 77.06}, "sites": [["K", "2i", 0.0198, 0.1759, 0.1774], ["C", "2i", 0.2878, 0.498, 0.3558], ["C", "2i", 0.3309, 0.7847, 0.4787], ["P", "2i", 0.4289, 0.2651, 0.769], ["O", "2i", 0.19, 0.355, 0.3599], ["O", "2i", 0.259, 0.8829, 0.5814], ["O", "2i", 0.3878, 0.7945, 0.9157], ["O", "2i", 0.4078, 0.8861, 0.1632], ["N", "2i", 0.2163, 0.6408, 0.4538], ["N", "2i", 0.4698, 0.5202, 0.2588], ["N", "2i", 0.4767, 0.1942, 0.6109], ["H", "2i", 0.067, 0.6329, 0.5226], ["H", "2i", 0.3845, 0.8009, 0.0094], ["H", "2i", 0.3932, 0.0842, 0.5918], ["H", "2i", 0.4568, 0.9093, 0.8811], ["H", "2i", 0.4846, 0.5895, 0.8133], ["S", "2i", 0.0966, 0.3173, 0.8498]], "relaxed_in": "r²SCAN+rVV10", "starting_structure": "a calculated one from the Materials Project"}, "values": {"net_doping_per_cm3": [1e+18, 1e+19, 1e+20, 1e+21], "seebeck_coefficient_microvolt_per_K": {"300 K": [-680, -482, -285, -96], "600 K": [-727, -529, -330, -125], "900 K": [-742, -543, -344, -135]}, "seebeck_coefficient_with_scattering_by_density_of_states_microvolt_per_K": {"300 K": [-655, -457, -264, -106], "600 K": [-732, -533, -336, -140], "900 K": [-752, -554, -355, -150]}, "seebeck_coefficient_by_axis_microvolt_per_K": {"best conducting": {"300 K": [-690, -491, -294, -104], "600 K": [-733, -534, -336, -129], "900 K": [-744, -546, -346, -137]}, "second": {"300 K": [-642, -444, -253, -82], "600 K": [-721, -523, -324, -123], "900 K": [-745, -546, -347, -144]}, "third": {"300 K": [-662, -463, -256, -21], "600 K": [-670, -472, -272, -61], "900 K": [-691, -493, -293, -84]}}, "conductivity_over_relaxation_time_1e18_per_ohm_m_s": {"300 K": [0.0062, 0.062, 0.61, 5.2], "600 K": [0.005, 0.049, 0.49, 4.3], "900 K": [0.0041, 0.041, 0.4, 3.6]}, "conductivity_over_relaxation_time_by_axis_1e18_per_ohm_m_s": {"best conducting": {"300 K": [0.014, 0.14, 1.4, 13], "600 K": [0.012, 0.12, 1.2, 11], "900 K": [0.01, 0.1, 1.0, 9.0]}, "second": {"300 K": [0.0027, 0.027, 0.25, 1.9], "600 K": [0.0018, 0.018, 0.18, 1.5], "900 K": [0.0015, 0.015, 0.15, 1.3]}, "third": {"300 K": [0.0019, 0.019, 0.19, 0.91], "600 K": [0.0011, 0.011, 0.1, 0.61], "900 K": [0.00069, 0.0068, 0.066, 0.45]}}, "fermi_level_above_the_conduction_band_bottom_eV": {"300 K": [-0.15, -0.09, -0.03, 0.06], "600 K": [-0.34, -0.22, -0.1, 0.04], "900 K": [-0.55, -0.37, -0.19, 0.02]}, "conductivity_mass_in_electron_masses": {"300 K": [4.5, 4.5, 4.6, 5.4], "600 K": [5.7, 5.7, 5.8, 6.5], "900 K": [6.9, 6.9, 7.0, 7.9]}, "seebeck_mass_in_electron_masses": {"300 K": [4.2, 4.2, 4.2, 3.4], "600 K": [3.1, 3.0, 3.0, 2.4], "900 K": [2.3, 2.3, 2.2, 1.8]}, "highest_power_factor_over_relaxation_time_1e10_W_per_m_K2_s": {"300 K": 6.6, "600 K": 8.2, "900 K": 7.7}, "doping_at_that_power_factor_per_cm3": {"300 K": 4e+20, "600 K": 5e+20, "900 K": 5e+20}, "seebeck_coefficient_at_that_power_factor_microvolt_per_K": {"300 K": -176, "600 K": -192, "900 K": -197}, "gap_of_these_bands_eV": 5.16}, "ground_state": {"method": "r²SCAN+rVV10", "program": "dft", "energy_above_hull_meV_per_atom": 83, "magnetic_order": "none"}, "notes_on_the_results": {"notes": ["The bands are r²SCAN's, corrected by a fit to HSE06's own levels at 37 k-points. Near the edges the fit misses a point that is left out of it by about 4 meV, on average.", "The bands have a gap of 5.16 eV, against a gap of 4.25 eV in r²SCAN with spin–orbit coupling.", "Within 0.3 eV of their bottom, the conduction bands have minima at the zone-boundary point k = (0.5, 0, 0.5) (one valley). Here k is in the reciprocal axes of the conventional cell. Valleys with a barrier of under 15 meV between them count as one. Where two bands cross, the interpolation can make the crossing look like a valley.", "The sums count the calculated bands' states within 1.2 eV of the band edges, with BoltzTraP2's limit on the Fermi function's argument (fd._FD_XMAX) set to 60. For the second set, our script finds the mean squared velocity at each energy in bins of 0.005 meV, on up to eight randomly shifted k-meshes.", "BoltzTraP2 interpolated the bands from 362 k-points that symmetry leaves distinct, and misses further points near the edges by about 1 meV. The crystal's lattice planes lie up to 10.2 Å apart, so each k-point near a band edge was put on a line of 12 across the zone, at right angles to those planes. As a check, the sums were repeated with lines of half as many, and with a Fourier series that is smoother from one line to the next, each time with other random shifts. That changes the given tables of Seebeck coefficients and conductivities by 1% or less, with a coefficient's size taken as at least 86 μV/K and at most 500.", "The values without an axis are for grains of all orientations side by side. In so low a symmetry the axes are the conductivity's principal ones, which are found anew at each doping and temperature. It can conduct under 5% as well along the third as it does at best, so the coefficient there is of little use."]}, "run_times": {"this_property": ["r²SCAN single point, 2 runs (34 atoms): 8 s (30 k-points) and 23 s (108 k-points) on 16 vCPUs (AMD EPYC).", "r²SCAN single point with band energies, 2 runs (34 atoms, 30 k-points): 14 s (bands at 52 k-points) and 20 s (bands at 109 k-points) on 16 vCPUs (AMD EPYC).", "r²SCAN+SOC single point with band energies, 4 runs (34 atoms, 30 k-points): from 12 s (bands at 7 k-points) to 98 s (bands at 88 k-points) on 16 vCPUs, summing to 2.7 min.", "Gaussian-process model of a hybrid's correction to the bands, 3 runs: 1 to 2 s each on 4 vCPUs (Intel Xeon), summing to 5 s.", "HSE06+SOC single point with band energies, 3 runs (34 atoms, 12 k-points, light settings): from 87 s (bands at 9 k-points) to 2.4 min (bands at 12 k-points) on 32 vCPUs (Intel Xeon), summing to 6.1 min.", "r²SCAN+SOC single point with band energies, 3 runs (34 atoms, 30 k-points): from 2.3 min (bands at 89 k-points) to 6.4 min (bands at 88 k-points) on 16 vCPUs (Intel Xeon), summing to 11 min.", "BoltzTraP2, band interpolation and Boltzmann transport, 3 runs (34 atoms, 7 bands): from 12 s (182 irreducible k-points) to 16 s (362 irreducible k-points) on 4 vCPUs (AMD EPYC), summing to 42 s.", "BoltzTraP2, band interpolation and search for valleys (34 atoms, 7 bands, 103 irreducible k-points): 2 s on 4 vCPUs (AMD EPYC).", "Together these used 7.3 vCPU-hours."]}}